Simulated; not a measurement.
{"formula": "CsKCo2Br8", "space_group": "P-1", "property": "effective masses", "method": {"name": "r²SCAN+U+rVV10 without spin–orbit coupling or phonons, as the bare bands' conductivity masses, averaged over each edge's carriers at 300 K", "program": "The DFT code and BoltzTraP2 26.3.1"}, "notes": ["A carrier's mass is the harmonic mean over directions.", "The distance to the next band is the least at one k-point, among the states within 0.1 eV of the edge.", "The moments are held in their order, which a real crystal may have lost at 300 K. Another order, even of nearly the same energy, can halve or double a heavy mass.", "Values are capped at 50 mₑ. A heavier mass is only rough, and the interpolation's noise can make it far too light.", "These masses can depend strongly on the U, and with the same U two codes differed by a quarter in one of our tests. Real carriers in such a crystal may hop as small polarons, which are left out.", "The remaining notes are on the crystal's structure and ground state.", "In our tests on five chlorides and bromides, the gap in r²SCAN with a U was up to 1.5 eV too narrow.", "r²SCAN+U+rVV10 can choose the wrong magnetic order, or give one to a crystal that really has none.", "With a U, an order of the d orbitals can distort a crystal far more than it really does."], "caution": "Some of these results are doubtful; see the notes after them.", "structure": {"cell": {"a": 6.881, "b": 6.968, "c": 10.527, "alpha": 90.04, "beta": 109.04, "gamma": 118.63}, "sites": [["Cs", "1a", 0, 0, 0], ["K", "1g", 0, 0.5, 0.5], ["Co", "2i", 0.4933, 0.7479, 0.2293], ["Br", "2i", 0.1113, 0.166, 0.6866], ["Br", "2i", 0.2619, 0.4374, 0.307], ["Br", "2i", 0.3242, 0.6621, 0.9928], ["Br", "2i", 0.4995, 0.0606, 0.3132]], "relaxed_in": "r²SCAN+U+rVV10 (U = 2.3 eV on Co)", "starting_structure": "a calculated one from the Alexandria database"}, "values": {"electron_mass_mₑ": 9.2, "electron_masses_by_direction_mₑ": {"along b": 3.2, "at 29° from [10−1]": "over 50", "at 19° from the normal to the ab plane": "over 50"}, "electron_density_of_states_mass_mₑ": 9.6, "effective_density_of_conduction_states_at_300_K_per_cm3": 7.5e+20, "distance_to_the_next_conduction_band_of_its_spin_eV": 0.0, "hole_mass_mₑ": 5.0, "hole_masses_by_direction_mₑ": {"at 11° from c": 2.9, "at 10° from b": 7.6, "at 10° from the normal to the bc plane": 9.0}, "hole_density_of_states_mass_mₑ": 5.5, "effective_density_of_valence_states_at_300_K_per_cm3": 3.3e+20, "distance_to_the_next_valence_band_of_its_spin_eV": 0.01}, "ground_state": {"method": "r²SCAN+U+rVV10", "program": "dft", "energy_above_hull_meV_per_atom": 127, "magnetic_order": "antiferromagnetic"}, "notes_on_the_results": {"notes": ["Electrons: 3.17 mₑ along b, 140 at 29° from [10−1] and 190 at 19° from the normal to the ab plane, with a harmonic mean of 9.16. Their density-of-states mass, with all bands and valleys, is 9.61 mₑ. At the edge's own wavevector, the next band of its spin lies 0.04 eV higher. Among the states within 0.1 eV of the edge, that vertical distance falls to zero.", "The magnetic cell is twice as large as the crystal's primitive cell. That folds the bands, so the next band can be the same one, brought from another wavevector.", "The remaining notes are on the crystal's structure and ground state.", "The crystal's relaxation began in space group R-3 with 12 atoms in the primitive cell, and didn't keep that symmetry."], "on_the_method": {"known_error": "We have no test on magnets or on bands as narrow as its electrons' and holes', whose masses depend strongly on the functional and the U, and whose real carriers often hop as small polarons."}}, "run_times": {"this_property": ["r²SCAN+U+rVV10 single point with band energies, 6 runs (24 atoms, 60 k-points, spin-polarised): from 30 s (bands at 42 k-points) to 6.1 min (bands at 293 k-points) on 16 vCPUs, summing to 17 min.", "BoltzTraP2, band interpolation and Boltzmann transport (24 atoms, 34 bands, 332 irreducible k-points): 8 s on 4 vCPUs (Intel Xeon).", "Together these used 4.4 vCPU-hours."]}}